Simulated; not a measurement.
{"material": "CuAl₂ on AlGaN₂(0001)", "family": "contacts to nitride semiconductors", "design": {"semiconductor": "AlGaN2", "face": "(0001)", "contact": "CuAl2"}, "name": "CuAl₂ on AlGaN₂(0001)", "semiconductor": "AlGaN2", "semiconductor_face": "(0001)", "contact": "CuAl2", "contact_structure": "relaxed from COD 9012196", "contact_space_group": "I4/mcm", "spin": "none, so any magnetic order is left out", "terminating_element": null, "segregated_element": null, "method": "Periodic cells of alternating semiconductor and contact, each with two interfaces and its own orientation of the contact, which takes the strain. The learned potential PET-MAD chose each cell's endings and arrangement. Our DFT code then relaxed all but the semiconductor's middle in r²SCAN (with that build's own PAW datasets, at 510 eV). That build's own runs of the bulk crystals set its energies and levels against tables of the crystals' lattices, energies of formation and HSE06 band edges. Those tables and the comparison with measurements were made beforehand, with older builds of our DFT code. A barrier joins r²SCAN's Fermi level to the bulk's HSE06 band edges through the electrostatic potential in that middle, with spin–orbit coupling in the valence edge. It is the named face's, and the interface energy is the mean of that face's and the opposite one's. The interface energy is against the bulk semiconductor and the strained contact, whose strain energy is the learned potential's, at the chemical potentials given, which are in the middle of any range that is left free, and against the pure element for any added atoms. That with no reservoir has each cell at the potentials that favour it least, of those that the two crystals allow with the difference between the two mixed elements held as given. A relaxation has settled once its forces are under 0.12 eV/Å and the next step promises under 0.03 eV, or once they are under 0.35 eV/Å and two steps have gained under 0.03 eV.", "check_against_measurements": {"summary": "This method failed its comparison with measurements on such contacts. Against published electron barriers of 13 contacts on GaN and AlN, it was 1.16 eV off (root mean square), though studies of n-type and p-type layers differ by more than that among themselves. Within one study, the difference between two contacts was 1.00 eV off, which is worse than the 0.42 eV of predicting none. AlGaN₂, BN, most compounds and interface energies are unchecked. That comparison came before the search was made to favour stoichiometric faces, and a rerun of most of its cases was still worse than predicting none. The calculated gaps of GaN and AlN are 3.15 and 5.61 eV, against a measured 3.43 (Liu et al., MRS Proceedings) and 6.02 (Physical Review B 82, 075208, 2010). So these values are this method's, and aren't known to be a real contact's.", "properties": {}}, "notes": ["with one cell, the barrier is that of the arrangement found, and another search could give a different one", "across this face the ordered alloy is a stack of pure planes, and each face is tried with only three of its four endings, so which parent compound's layer the contact meets, and a surplus of up to a plane, needn't be a preference", "on this polar face the barrier is rough, as the potential's slope in the semiconductor's middle is followed in a straight line to the face", "every interface is clean and at 0 K; the search lets the outer 3 to 4 Å of each crystal mix, which for a reactive metal can take up most or all of the contact, as that may be only 11 Å thick", "the search is short and can miss the lowest arrangement, and the barriers have no image lowering or band bending", "the k-mesh is shifted to leave out the zone's centre, so states at a band's very edge aren't sampled; a negative barrier means that the Fermi level lies in the band, and its size is rough", "VASP supplied the band edges' small steps from the k-mesh to the true extrema, and the spin–orbit shift", "the two mixed elements' chemical potentials differ as the energies of formation of AlN and GaN do, or as nearly as the contact allows", "in choosing the cells, any more or less N than a stoichiometric face has was priced at whichever end of the semiconductor's range of chemical potentials favours it least", "AlGaN₂ is an ordered crystal, which stands for the alloy with equal parts", "the search could add or remove outer atoms, so the element that meets the contact needn't be the one that usually ends this face"], "electron_barrier_eV": 1.57, "hole_barrier_eV": 2.62, "hse06_band_gap_eV": 4.18, "interface_energy_J_per_m2": 0.48, "interface_energy_with_no_reservoir_J_per_m2": 0.48, "values_are": "means over the cells", "cells_without_a_result": 0, "barrier_standard_error_eV": 0.27, "barrier_standard_error_is": "from the 0.27 eV by which such a contact's cells usually scatter", "chemical_potentials_against_the_elements_eV": {"Al": -0.24, "Ga": 0.0, "N": -2.15, "Cu": 0.0}, "cells": [{"contact_face": "(110)", "contact_strains_percent": [0.1, -1.8], "area_angstrom2": 60.0, "formula": "Al69Cu18Ga27N63", "electron_barrier_eV": 1.57, "hole_barrier_eV": 2.62, "interface_energy_J_per_m2": 0.48, "rough_electron_barrier_at_the_opposite_face_eV": 1.03, "k_mesh": [4, 4, 1], "largest_force_eV_per_angstrom": 0.021, "relaxation_settled": true, "thickest_mixed_layer_angstrom": 0.0, "contact_atoms": 59, "contact_atoms_over_3.6_angstrom_from_the_semiconductors": 36, "structure_from_the_learned_potential": {"lattice_angstrom": [[-1.573, 8.172, 0.0], [-6.291, -5.448, 0.0], [-2.519, -6.518, 35.431]], "species": ["Al", "Al", "Al", "Cu", "Cu", "Cu", "Cu", "Cu", "Cu", "Al", "Al", "Al", "Al", "Al", "Al", "Al", "N", "N", "N", "N", "N", "N", "N", "Ga", "Ga", "Ga", "Ga", "Ga", "Al", "Ga", "N", "N", "N", "N", "N", "N", "N", "Al", "Al", "Al", "Al", "Al", "Al", "Al", "N", "N", "N", "N", "N", "N", "N", "Ga", "Ga", "Ga", "Ga", "Ga", "Ga", "Ga", "N", "N", "N", "N", "N", "N", "N", "Al", "Al", "Al", "Al", "Al", "Al", "Al", "N", "N", "N", "N", "N", "N", "N", "Ga", "Ga", "Ga", "Ga", "Ga", "Ga", "Ga", "N", "N", "N", "N", "N", "N", "N", "Al", "Al", "Al", "Al", "Al", "Al", "Al", "N", "N", "N", "N", "N", "N", "N", "Ga", "Ga", "Ga", "Ga", "Ga", "Ga", "Ga", "Al", "N", "N", "N", "N", "N", "N", "N", "Al", "Al", "Al", "Al", "Al", "Al", "N", "N", "N", "N", "N", "N", "Al", "Al", "Al", "Al", "N", "Al", "Al", "Al", "Al", "Cu", "Al", "Cu", "Cu", "Cu", "Cu", "Cu", "Al", "Al", "Al", "Al", "Al", "Al", "Al", "Al", "Al", "Al", "Al", "Al", "Cu", "Cu", "Cu", "Cu", "Cu", "Cu", "Al", "Al", "Al", "Al", "Al", "Al", "Al", "Al", "Al"], "cartesian_positions_angstrom": [[-5.622, -3.669, -14.866], [-3.816, 1.166, -14.745], [-1.541, 5.948, -14.587], [-2.855, 3.533, -14.021], [-1.956, -0.942, -14.021], [-4.908, 4.759, -13.977], [-4.374, -1.132, -13.962], [-6.744, -1.635, -13.937], [-6.178, 2.419, -13.959], [-5.989, 0.249, -12.534], [-3.182, 5.436, -12.426], [-0.204, 0.034, -12.448], [-5.037, -2.809, -12.352], [-4.469, 2.719, -12.363], [-1.57, 2.404, -12.329], [-3.115, 0.174, -12.278], [-6.274, 0.04, -10.635], [-3.141, 5.449, -10.564], [-0.011, 0.023, -10.527], [-4.797, -2.763, -10.501], [-4.688, 2.749, -10.5], [-1.53, 2.692, -10.447], [-3.154, -0.016, -10.429], [-1.539, 4.546, -9.899], [-6.288, 1.833, -9.875], [-4.754, -0.914, -9.849], [-4.731, 4.561, -9.848], [-1.559, -0.919, -9.825], [-6.305, -3.665, -9.808], [-3.138, 1.825, -9.78], [-1.565, 4.548, -7.939], [-6.289, -3.646, -7.935], [-6.288, 1.818, -7.926], [-4.732, -0.912, -7.91], [-4.718, 4.548, -7.911], [-1.569, -0.916, -7.895], [-3.146, 1.817, -7.864], [-1.562, 2.729, -7.315], [-6.294, 0.006, -7.312], [-4.726, -2.728, -7.312], [-1.569, 8.169, -7.307], [-4.723, 2.729, -7.304], [-3.151, -0.008, -7.304], [-3.138, 5.442, -7.31], [-4.721, -2.724, -5.435], [-6.294, 0.003, -5.436], [-3.148, -0.004, -5.429], [-4.723, 2.727, -5.429], [-0.0, 0.0, -5.432], [-1.569, 2.728, -5.436], [-3.144, 5.444, -5.434], [-6.292, -3.632, -4.751], [-1.572, 4.54, -4.75], [-4.721, -0.908, -4.751], [-6.292, 1.817, -4.749], [-1.573, -0.91, -4.752], [-3.145, 1.818, -4.756], [-4.72, 4.542, -4.751], [-6.291, -3.632, -2.798], [-1.573, 4.54, -2.798], [-4.718, -0.908, -2.798], [-6.291, 1.816, -2.798], [-1.573, -0.908, -2.798], [-3.145, 1.816, -2.798], [-4.718, 4.54, -2.798], [-4.718, -2.724, -2.226], [-6.291, -0.0, -2.226], [-3.145, -0.0, -2.226], [-4.718, 2.724, -2.226], [0.0, 0.0, -2.226], [-1.573, 2.724, -2.226], [-3.145, 5.448, -2.226], [-4.718, -2.724, -0.334], [-6.291, -0.0, -0.334], [-3.145, -0.0, -0.334], [-4.718, 2.724, -0.334], [0.0, 0.0, -0.334], [-1.573, 2.724, -0.334], [-3.145, 5.448, -0.334], [-6.291, -3.632, 0.334], [-1.573, 4.54, 0.334], [-4.718, -0.908, 0.334], [-6.291, 1.816, 0.334], [-1.573, -0.908, 0.334], [-3.145, 1.816, 0.334], [-4.718, 4.54, 0.334], [-6.291, -3.632, 2.3], [-1.573, 4.54, 2.3], [-4.718, -0.908, 2.3], [-6.291, 1.816, 2.3], [-1.573, -0.908, 2.3], [-3.145, 1.816, 2.3], [-4.718, 4.54, 2.3], [-4.718, -2.724, 2.872], [-6.291, -0.0, 2.872], [-3.145, -0.0, 2.872], [-4.718, 2.724, 2.872], [0.0, 0.0, 2.872], [-1.573, 2.724, 2.872], [-3.145, 5.448, 2.872], [-4.719, -2.721, 4.774], [-6.29, 0.002, 4.772], [-3.146, 0.004, 4.772], [-4.72, 2.72, 4.776], [-0.0, 0.0, 4.774], [-1.576, 2.723, 4.776], [-3.146, 5.452, 4.774], [-6.29, -3.633, 5.418], [-1.57, 4.542, 5.415], [-4.716, -0.903, 5.42], [-6.296, 1.814, 5.426], [-1.575, -0.9, 5.421], [-3.147, 1.816, 5.428], [-4.718, 4.539, 5.412], [-0.003, 0.003, 7.963], [-4.716, 4.538, 7.387], [-1.568, 4.54, 7.391], [-6.286, -3.635, 7.401], [-1.575, -0.892, 7.405], [-4.712, -0.904, 7.397], [-6.301, 1.809, 7.416], [-3.149, 1.816, 7.415], [-3.144, 5.458, 7.915], [-4.711, -2.719, 7.929], [-4.731, 2.724, 7.945], [-1.566, 2.726, 7.937], [-6.284, -0.013, 7.956], [-3.15, 0.0, 7.976], [-3.136, 5.465, 9.83], [-4.704, -2.706, 9.849], [-4.746, 2.734, 9.884], [-1.567, 2.737, 9.871], [-6.273, -0.039, 9.901], [-3.152, -0.01, 9.936], [-3.163, 3.653, 10.369], [-6.276, 3.68, 10.486], [-6.273, -1.854, 10.514], [-1.553, 6.308, 10.464], [-1.578, 8.17, 9.935], [-3.129, -1.837, 10.504], [-4.731, 0.919, 10.541], [-1.61, 0.942, 10.504], [-7.846, 2.624, 12.607], [-5.389, -3.285, 12.76], [-2.988, 3.543, 12.99], [-6.173, 0.842, 12.795], [-4.619, 5.318, 12.885], [-3.875, 1.303, 12.935], [-2.228, 5.815, 12.955], [-1.484, 1.666, 12.973], [-5.486, 3.096, 13.676], [-2.507, -0.62, 13.55], [-6.694, -1.429, 13.586], [-3.319, 4.947, 15.14], [-4.893, 0.291, 15.006], [-6.413, -4.196, 15.08], [-4.368, -2.369, 15.021], [-7.482, 1.299, 15.087], [-2.776, 2.139, 15.133], [-2.262, -0.573, 16.359], [-5.441, 3.072, 16.4], [-6.93, -1.46, 16.336], [-4.631, 5.341, 17.23], [-6.198, 0.783, 17.207], [-1.445, 1.726, 17.158], [-2.25, 5.786, 17.206], [-3.859, 1.238, 17.152], [-5.387, -3.259, 17.231], [-3.046, 3.509, 17.866], [-4.605, -1.009, 18.058], [-7.753, 2.618, 17.972], [-7.23, -0.198, 19.345], [-2.472, 0.7, 19.117], [-5.698, 4.386, 19.409], [-3.534, 6.26, 19.327], [-5.144, 1.691, 19.312], [-6.799, -2.885, 19.336]]}, "structure_relaxed_in_r2scan": {"lattice_angstrom": [[-1.573, 8.172, 0.0], [-6.291, -5.448, 0.0], [-2.542, -6.56, 35.509]], "species": ["Al", "Al", "Al", "Cu", "Cu", "Cu", "Cu", "Cu", "Cu", "Al", "Al", "Al", "Al", "Al", "Al", "Al", "N", "N", "N", "N", "N", "N", "N", "Ga", "Ga", "Ga", "Ga", "Ga", "Al", "Ga", "N", "N", "N", "N", "N", "N", "N", "Al", "Al", "Al", "Al", "Al", "Al", "Al", "N", "N", "N", "N", "N", "N", "N", "Ga", "Ga", "Ga", "Ga", "Ga", "Ga", "Ga", "N", "N", "N", "N", "N", "N", "N", "Al", "Al", "Al", "Al", "Al", "Al", "Al", "N", "N", "N", "N", "N", "N", "N", "Ga", "Ga", "Ga", "Ga", "Ga", "Ga", "Ga", "N", "N", "N", "N", "N", "N", "N", "Al", "Al", "Al", "Al", "Al", "Al", "Al", "N", "N", "N", "N", "N", "N", "N", "Ga", "Ga", "Ga", "Ga", "Ga", "Ga", "Ga", "Al", "N", "N", "N", "N", "N", "N", "N", "Al", "Al", "Al", "Al", "Al", "Al", "N", "N", "N", "N", "N", "N", "Al", "Al", "Al", "Al", "N", "Al", "Al", "Al", "Al", "Cu", "Al", "Cu", "Cu", "Cu", "Cu", "Cu", "Al", "Al", "Al", "Al", "Al", "Al", "Al", "Al", "Al", "Al", "Al", "Al", "Cu", "Cu", "Cu", "Cu", "Cu", "Cu", "Al", "Al", "Al", "Al", "Al", "Al", "Al", "Al", "Al"], "cartesian_positions_angstrom": [[-5.462, -3.509, -15.041], [-3.69, 1.122, -14.87], [-1.494, 5.995, -14.577], [-2.854, 3.485, -14.015], [-1.913, -0.928, -14.005], [-4.868, 4.777, -13.961], [-4.351, -1.13, -13.965], [-6.74, -1.614, -13.945], [-6.235, 2.539, -13.94], [-5.931, 0.274, -12.544], [-3.152, 5.42, -12.431], [-0.243, 0.082, -12.403], [-5.08, -2.862, -12.393], [-4.453, 2.677, -12.361], [-1.565, 2.427, -12.291], [-3.121, 0.214, -12.285], [-6.274, 0.043, -10.623], [-3.136, 5.446, -10.552], [-0.014, 0.017, -10.482], [-4.795, -2.769, -10.508], [-4.685, 2.749, -10.481], [-1.537, 2.697, -10.4], [-3.15, -0.021, -10.415], [-1.536, 4.55, -9.898], [-6.285, 1.832, -9.878], [-4.755, -0.923, -9.874], [-4.733, 4.562, -9.863], [-1.563, -0.924, -9.821], [-6.303, -3.663, -9.816], [-3.14, 1.818, -9.776], [-1.566, 4.552, -7.916], [-6.287, -3.645, -7.92], [-6.287, 1.817, -7.904], [-4.735, -0.915, -7.903], [-4.718, 4.55, -7.9], [-1.573, -0.918, -7.872], [-3.149, 1.815, -7.842], [-1.562, 2.729, -7.325], [-6.293, 0.005, -7.318], [-4.725, -2.727, -7.32], [-1.57, 8.168, -7.315], [-4.724, 2.73, -7.31], [-3.155, -0.012, -7.311], [-3.14, 5.442, -7.312], [-4.72, -2.725, -5.428], [-6.291, 0.002, -5.426], [-3.148, -0.006, -5.42], [-4.722, 2.727, -5.421], [-0.0, -0.001, -5.424], [-1.568, 2.726, -5.43], [-3.144, 5.442, -5.422], [-6.291, -3.633, -4.758], [-1.57, 4.539, -4.757], [-4.721, -0.91, -4.757], [-6.292, 1.816, -4.756], [-1.573, -0.911, -4.759], [-3.144, 1.816, -4.765], [-4.72, 4.541, -4.756], [-6.291, -3.632, -2.798], [-1.573, 4.54, -2.798], [-4.718, -0.908, -2.798], [-6.291, 1.816, -2.798], [-1.573, -0.908, -2.798], [-3.145, 1.816, -2.798], [-4.718, 4.54, -2.798], [-4.718, -2.724, -2.226], [-6.291, 0.0, -2.226], [-3.145, 0.0, -2.226], [-4.718, 2.724, -2.226], [0.0, 0.0, -2.226], [-1.573, 2.724, -2.226], [-3.145, 5.448, -2.226], [-4.718, -2.724, -0.334], [-6.291, 0.0, -0.334], [-3.145, 0.0, -0.334], [-4.718, 2.724, -0.334], [0.0, 0.0, -0.334], [-1.573, 2.724, -0.334], [-3.145, 5.448, -0.334], [-6.291, -3.632, 0.334], [-1.573, 4.54, 0.334], [-4.718, -0.908, 0.334], [-6.291, 1.816, 0.334], [-1.573, -0.908, 0.334], [-3.145, 1.816, 0.334], [-4.718, 4.54, 0.334], [-6.291, -3.632, 2.3], [-1.573, 4.54, 2.3], [-4.718, -0.908, 2.3], [-6.291, 1.816, 2.3], [-1.573, -0.908, 2.3], [-3.145, 1.816, 2.3], [-4.718, 4.54, 2.3], [-4.718, -2.724, 2.872], [-6.291, 0.0, 2.872], [-3.145, 0.0, 2.872], [-4.718, 2.724, 2.872], [0.0, 0.0, 2.872], [-1.573, 2.724, 2.872], [-3.145, 5.448, 2.872], [-4.721, -2.72, 4.763], [-6.288, 0.004, 4.761], [-3.145, 0.006, 4.76], [-4.72, 2.721, 4.766], [0.002, 0.002, 4.762], [-1.575, 2.722, 4.765], [-3.145, 5.455, 4.764], [-6.291, -3.632, 5.431], [-1.568, 4.542, 5.421], [-4.714, -0.901, 5.429], [-6.296, 1.816, 5.437], [-1.574, -0.896, 5.43], [-3.148, 1.816, 5.441], [-4.72, 4.54, 5.42], [-0.004, 0.006, 7.992], [-4.719, 4.54, 7.374], [-1.566, 4.544, 7.374], [-6.288, -3.632, 7.393], [-1.576, -0.885, 7.389], [-4.711, -0.897, 7.384], [-6.303, 1.813, 7.403], [-3.15, 1.82, 7.409], [-3.143, 5.465, 7.922], [-4.713, -2.711, 7.95], [-4.734, 2.726, 7.969], [-1.566, 2.732, 7.962], [-6.284, -0.01, 7.978], [-3.15, 0.003, 8.007], [-3.133, 5.471, 9.801], [-4.707, -2.696, 9.839], [-4.748, 2.739, 9.875], [-1.573, 2.749, 9.869], [-6.275, -0.038, 9.888], [-3.152, -0.01, 9.931], [-3.173, 3.672, 10.381], [-6.272, 3.7, 10.517], [-6.27, -1.853, 10.537], [-1.555, 6.306, 10.474], [-1.578, 8.179, 9.927], [-3.123, -1.848, 10.538], [-4.735, 0.925, 10.577], [-1.616, 0.952, 10.543], [-7.809, 2.58, 12.589], [-5.382, -3.356, 12.793], [-2.958, 3.471, 12.937], [-6.169, 0.833, 12.846], [-4.61, 5.255, 12.848], [-3.879, 1.24, 12.955], [-2.214, 5.764, 12.955], [-1.488, 1.569, 13.003], [-5.441, 3.06, 13.772], [-2.493, -0.683, 13.546], [-6.677, -1.474, 13.524], [-3.331, 4.84, 15.131], [-4.899, 0.268, 15.056], [-6.441, -4.243, 15.112], [-4.378, -2.424, 15.003], [-7.488, 1.269, 15.131], [-2.801, 2.091, 15.143], [-2.258, -0.586, 16.422], [-5.449, 3.013, 16.454], [-6.933, -1.495, 16.3], [-4.645, 5.326, 17.23], [-6.21, 0.726, 17.254], [-1.443, 1.722, 17.208], [-2.272, 5.73, 17.198], [-3.85, 1.192, 17.211], [-5.382, -3.272, 17.247], [-3.058, 3.47, 17.835], [-4.59, -1.024, 18.102], [-7.773, 2.579, 17.952], [-7.201, -0.198, 19.424], [-2.448, 0.728, 19.196], [-5.715, 4.377, 19.459], [-3.545, 6.259, 19.372], [-5.135, 1.677, 19.37], [-6.742, -2.85, 19.365]]}}], "run_times": ["structure search with the learned potential PET-MAD (177 atoms): 1,455 s on 16 vCPUs (AMD EPYC).", "r²SCAN relaxation of a contact's cell in our DFT code (177 atoms): 279 s on 16 vCPUs (Intel Xeon).", "r²SCAN single point of a contact's cell in our DFT code (177 atoms): 192 s on 16 vCPUs (Intel Xeon).", "r²SCAN single point of the bulk semiconductor in our DFT code (4 atoms): 4 s on 16 vCPUs (AMD EPYC).", "r²SCAN single points of the bulk references in our DFT code, 3 runs (1 to 6 atoms): 5 to 8 s each on 8 vCPUs (AMD EPYC, Intel Xeon).", "r²SCAN single points of the bulk references in our DFT code, 3 runs (1 to 4 atoms): 4 to 7 s each on 16 vCPUs (AMD EPYC)."]}